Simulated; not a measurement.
{"formula": "Ba3Bi2RuO9", "space_group": "P-1", "property": "altermagnetism and spin splitting", "method": {"name": "r²SCAN", "program": "dft", "known_error": "Its classing of a given order agreed with a second analysis for all 137 antiferromagnets in our tests, so it is as sure as the calculated order and structure."}, "notes": ["These values belong to the calculated collinear order, which may well not be the real one, and another order would have others.", "The values leave out spin–orbit coupling.", "The remaining notes are on the crystal's structure and ground state.", "With spin–orbit coupling a gap in r²SCAN is usually too narrow, so it needn't be nearer the real one than the gap without.", "The magnetic orders were compared without spin–orbit coupling, which is strong on Ru, and can change which is lowest.", "r²SCAN can choose the wrong magnetic order, or give one to a crystal that really has none."], "caution": "The crystal's structure or ground state is in some doubt; see the notes after the results.", "structure": {"cell": {"a": 6.026, "b": 8.602, "c": 10.51, "alpha": 65.68, "beta": 72.88, "gamma": 89.48}, "sites": [["Ba", "2i", 0.1787, 0.4173, 0.6565], ["Ba", "2i", 0.1741, 0.9297, 0.6578], ["Ba", "2i", 0.5003, 0.7616, 0.0049], ["Bi", "1a", 0, 0, 0], ["Bi", "1c", 0, 0.5, 0], ["Bi", "2i", 0.3282, 0.3303, 0.33], ["Ru", "2i", 0.3315, 0.8344, 0.3331], ["O", "2i", 0.0079, 0.7533, 0.4647], ["O", "2i", -0.0298, 0.7296, 0.0241], ["O", "2i", 0.088, 0.3913, 0.1974], ["O", "2i", 0.212, 0.9284, 0.1623], ["O", "2i", 0.3534, 0.6139, 0.3196], ["O", "2i", 0.3469, 0.0761, 0.8065], ["O", "2i", 0.3076, 0.0579, 0.3511], ["O", "2i", 0.3571, 0.5844, 0.8732], ["O", "2i", 0.4543, 0.7465, 0.4989]], "relaxed_in": "r²SCAN", "starting_structure": "a calculated one from the Materials Project"}, "values": {"is_altermagnet": false, "largest_spin_moment_within_a_sphere_μB": 1.62}, "ground_state": {"method": "r²SCAN", "program": "dft", "energy_above_hull_meV_per_atom": 2, "magnetic_order": "antiferromagnetic"}, "notes_on_the_results": {"notes": ["In the calculated order, spins are opposed in 1/3 of the Ru–Ru pairs at 6.02 Å and in all at 6.05 Å. The real crystal's pattern can be another.", "It isn't an altermagnet, since an inversion takes one spin's atoms to the other's, which makes the two spins' bands the same at every k-point. None of the orders that were searched is one.", "The remaining notes are on the crystal's structure and ground state.", "Without a U, the gap in r²SCAN of a compound with moments on an open d shell can be several times too narrow."]}}